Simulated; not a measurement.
{"formula": "Y12Fe6Sb", "space_group": "Im-3", "property": "magnetic ground state among collinear orders", "method": {"name": "r²SCAN", "program": "dft", "known_error": "On metals of V to Ni other than oxides and halides in our tests, it told rightly whether a magnet has a net moment or is an antiferromagnet in 82 of 96, made strong magnets' net moments 14% too large on average, and gave moments to 13 of 22 that have no magnetic order. Its competing phases and elements may have used any of our builds. Put on one zero, their energies agreed within 0.13 meV per atom in nine of ten, but about one magnetic run in fifty ended in another state."}, "notes": ["The moments are spins alone, and a site's is that within a sphere whose radius is about 0.4 of its atom's shortest bond.", "The values with spin–orbit coupling rest on a further run, with no atom moved and the spins started along c. All the others leave it out.", "Moments that are too large can reverse the polarisation's sign, as they do in iron.", "r²SCAN puts the magnetic metals Cr, Fe and Co too low in energy beside many of their compounds, so one that has been made can seem unstable, most of all where that element is among its competing phases.", "In our tests r²SCAN made most magnetic metals' net moments too large, a few by over half. A weak moment can be several times too large, and even a large one may not be real."], "caution": "Some of these results are doubtful; see the notes after them.", "structure": {"cell": {"a": 9.836}, "sites": [["Y", "24g", 0, 0.1954, 0.2982], ["Fe", "12e", 0.1103, 0, 0.5], ["Sb", "2a", 0, 0, 0]], "relaxed_in": "r²SCAN", "starting_structure": "a calculated one from the Alexandria database"}, "values": {"magnetic_order": "ferromagnetic", "kind_of_order_is_decided_in_this_method": true, "net_moment_μB_per_formula_unit": 8.9, "magnetisation_T": 0.22, "site_moments_μB": {"Y": -0.14, "Fe": 2.22}, "spin_polarisation_at_fermi_level_percent": -16, "with_spin_orbit": {"sizes_of_spin_moments_μB": {"Fe": 2.22}, "net_spin_moment_μB_per_formula_unit": 9.03}, "without_it_on_the_same_k_points": {"sizes_of_spin_moments_μB": {"Fe": 2.22}, "net_spin_moment_μB_per_formula_unit": 9.05}, "list_of_orders": [{"order": "parallel spins", "energy_meV_per_magnetic_atom": 0}, {"order": "spins opposed in none of the Fe–Fe pairs at 2.17 Å, 1/3 at 3.98 Å and all at 7.48 Å", "energy_meV_per_magnetic_atom": 38}, {"order": "spins opposed in none of the Fe–Fe pairs at 2.17 Å, 2/3 at 3.98 Å and none at 7.48 Å", "energy_meV_per_magnetic_atom": 68}, {"order": "spins opposed in none of the Fe–Fe pairs at 2.17 Å, all at 3.98 Å and all at 7.48 Å", "energy_meV_per_magnetic_atom": 97}, {"order": "spins opposed in all of the Fe–Fe pairs at 2.17 Å, half at 3.98 Å and all at 7.48 Å", "energy_meV_per_magnetic_atom": 203}]}, "ground_state": {"method": "r²SCAN", "program": "dft", "energy_above_hull_meV_per_atom": 107}, "notes_on_the_results": {"notes": ["By their coarse meshes of k-points, the list's energies can be several meV off.", "The polarisation is averaged over about 0.1 eV, and is negative since it favours the minority spin.", "This is the lowest state found from 12 collinear starts. The list's distances and energies, per Fe, are from rougher runs with fewer k-points, on the structure relaxed from parallel spins. With the two compared states relaxed and with the full k-points, the best other state lies 33 meV per Fe higher. The list leaves out further states, from +209 up."]}}